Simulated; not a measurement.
{"material": "P4/mmm BaNb₇O₉(001) on P6₃/mmc AuSn(10-11)", "family": "joints between two conductors", "design": {"substrate": "AuSn", "film": "BaNb7O9", "fit": 1}, "method": "One abrupt interface between two stoichiometric slabs in vacuum, at 0 K, with the film strained to the substrate. Indices are on the axes of each space group's standard setting. Each crystal was relaxed beforehand in r²SCAN+rVV10 in VASP. The learned potential PET-MAD ranked its faces and endings, and with D3 chose the arrangement, and but for magnetic metals and some other magnets set the film's thinning and inner displacements and each slab's far face, which DFT holds as they are. r²SCAN+rVV10 in our DFT code (PAW, 480 eV, dipole correction) relaxed up to 6 Å on each side of the interface, and the same atoms of each slab alone, for up to three pairs of endings. The values are those of the pair with the highest work of separation less the cost of its two cuts, which is the potential's less what the bare slabs gain in DFT. That pair's bare substrate is then looked up in a table, made once beforehand, of the slabs that this library's calculations relaxed for the same cut of that face. The lowest in the same cell and on the same k-mesh is taken, unless one on another mesh, or in a smaller cell that tiles this one, is clearly lower. Any with more paired anions is passed over. The table's slab is run as it stands, in this cell and on this k-mesh, and here it's 0.07 J/m² lower than the search's own. So the work of separation, the substrate's bare levels and the contact potential are that slab's. The bare film is the search's own, and may not be its lowest.", "check_against_measurements": {"summary": "The works were compared with published values for 30 pairs. The 6 pairs of solid elements, whose values rest on estimated surface energies, were 0.27 J/m² off (root mean square), but the 24 of a metal on a carbide, nitride or boride, mostly measured as liquid drops and then raised by 28% (the median by which the solid metals' calculated surface energies exceed their liquids' measured surface tensions), were 1.3 J/m² too high on average, and their differences hardly beat predicting none (1.15 against 1.26 J/m²). The work functions of 41 faces, nearly all of elements, were 0.31 eV off, and 0.11 eV too low on average. Works between other compounds, and the distance, are unchecked. About a fifth of the library was added after this comparison: most of its magnets, ordered alloys and semimetals, every crystal of over 24 atoms, and those with Pr, Nd or a noble gas.", "properties": {"work of separation": {"bar": "missed, with an error in a change of 1.18 J/m², against a bar of 0.45 and 1.44 for predicting no change", "least_change_taken_as_resolved": "1.45 J/m²"}, "contact potential": {"bar": "missed, with an error in a change of 0.41 eV, against a bar of 0.30 and 0.82 for predicting no change", "least_change_taken_as_resolved": "0.45 eV"}}}, "warnings": ["Nothing tests how far the two crystals would react in time, or whether this interface could be grown. Other faces, endings or oxygen contents can give very different values."], "caution": "Some of these results are doubtful; see the notes after them.", "substrate": {"formula": "AuSn", "space_group": "P6_3/mmc", "lattice_lengths_A": [4.334, 4.334, 5.586], "face": "(10-11)", "cells_in_the_ending": 1, "outer_planes_before_relaxing": "Au, AuSn at 1.4 Å, Sn at 1.8 Å", "on_the_relaxed_bare_face": "each element's outermost atom lies at a depth of 0.0 Å for Sn and 0.7 Å for Au", "bare_work_function_eV": 4.34}, "film": {"formula": "BaNb7O9", "space_group": "P4/mmm", "lattice_lengths_A": [4.191, 4.191, 12.408], "face": "(001)", "cells_in_the_ending": 1, "outer_planes_before_relaxing": "BaO, NbO₂ at 2.0 Å", "on_the_relaxed_bare_face": "each element's outermost atom lies at a depth of 0.0 Å for O, 0.1 Å for Ba and 2.1 Å for Nb", "note": "The lattice lengths are the unstrained crystal's, and the bare levels the strained film's.", "bare_work_function_eV": 1.19}, "fit": "5 cells of BaNb₇O₉(001) on 3 of AuSn(10-11), with [2-10] along [1-10-1], in 87.5 Å² and 133 atoms; the film is strained by +1.6% and −1.9% in the plane and +0.3% along its normal", "values": {"work_of_separation_J_per_m2": 1.02, "shortest_distance_across_A": 2.2, "contact_potential_eV": -3.15}, "standard_errors": {}, "definitions": {"work_of_separation_J_per_m2": "The energy to part the interface into two relaxed slabs, with the film still strained.", "shortest_distance_across_A": "The shortest distance between an atom of the substrate and one of the film.", "contact_potential_eV": "The film's work function less the substrate's, on the bare faces that join."}, "search": ["the learned potential PET-MAD, with D3's dispersion, relaxed 32 placings of 4 pairs of endings, and has a work of separation of 1.04 J/m² for this one, against its own bare slabs", "AuSn ends, before relaxing and in one cell of its face, in Au, AuSn at 1.4 Å, Sn at 1.8 Å", "BaNb₇O₉ ends, before relaxing and in one cell of its face, in BaO, NbO₂ at 2.0 Å"], "other_endings": ["with BaNb₇O₉ ending in NbO₂, Nb₂O at 2.1 Å, the search's own cells rank 0.08 J/m² behind in the same DFT, and that pair was taken no further", "with AuSn ending in AuSn, Sn at 0.5 Å, Au at 1.8 Å and BaNb₇O₉ ending in NbO₂, Nb₂O at 2.1 Å, the search's own cells rank 0.12 J/m² behind in the same DFT, and that pair was taken no further"], "bonding": "shortest distance across 2.20 Å (O–Sn, the film's atom first); contacts within 1.17 times their covalent radii and 0.7 Å of both atoms' shortest: O–Sn 1.1 per nm² at 2.20 Å, O–Au 1.1 per nm² at 2.35 Å, Ba–Au 6.9 per nm² at 3.25–3.83 Å, Ba–Sn 5.7 per nm² at 3.76–4.05 Å", "structure": {"cell_A": [[-6.501, -6.73, 0.0], [6.501, -6.73, 0.0], [0.0, 0.0, 38.4]], "symbols": "Sn Au Sn Au Sn Au Sn Au Sn Au Sn Au Sn Au Sn Au Sn Au Sn Au Sn Au Sn Au Sn Au Sn Au Sn Au Sn Au Sn Au Sn Au Sn Au Sn Au Sn Au Sn Au Sn Au Sn Au O O Nb Nb Nb O Nb O O O Nb Nb Nb O O Ba O O O Nb Nb Nb O Nb O O O Nb Nb Nb O O Ba O O O Nb Nb Nb O Nb O O O Nb Nb Nb O O Ba O O O Nb Nb Nb O Nb O O O Nb Nb Nb O O Ba O O O Nb Nb Nb O Nb O O O Nb Nb Nb O O Ba O", "substrate_atoms": 48, "positions_from_the_learned_potential_A": [[0.0, -5.44, 7.45], [-2.16, -3.55, 7.76], [0.01, -1.92, 7.83], [-2.17, -6.16, 9.18], [-2.16, -3.67, 10.56], [0.0, -1.83, 10.74], [4.34, -6.69, 10.95], [0.0, -4.19, 12.32], [0.01, -1.65, 13.64], [0.03, -6.53, 13.81], [-2.15, -4.68, 14.15], [4.34, -8.89, 15.4], [0.08, -6.23, 16.56], [-2.09, -4.42, 17.11], [-0.09, -3.01, 18.19], [-1.93, -7.01, 18.23], [4.34, -5.44, 7.45], [2.18, -3.55, 7.76], [-2.16, -8.65, 7.83], [2.17, -6.16, 9.18], [2.17, -3.67, 10.56], [-2.17, -8.56, 10.74], [-4.33, -6.69, 10.95], [-2.17, -10.92, 12.32], [-2.16, -8.36, 13.59], [4.28, -6.55, 13.83], [2.16, -4.66, 14.18], [-4.34, -8.93, 15.42], [4.2, -6.14, 16.57], [2.12, -4.37, 17.41], [-2.17, -9.42, 17.12], [2.16, -7.19, 18.03], [-4.33, -5.44, 7.45], [0.01, -10.28, 7.76], [2.18, -8.65, 7.83], [0.0, -12.89, 9.18], [0.0, -10.4, 10.56], [2.17, -8.56, 10.74], [0.0, -6.69, 10.95], [2.17, -10.92, 12.32], [2.16, -8.4, 13.6], [-4.29, -6.55, 13.86], [0.01, -11.5, 14.07], [-0.02, -8.97, 15.29], [-4.12, -6.28, 16.66], [-0.08, -11.26, 17.07], [2.11, -9.62, 17.04], [0.03, -0.49, 17.58], [-2.21, -8.81, 30.93], [0.39, -7.47, 30.95], [-1.55, -6.78, 30.81], [-2.21, -8.82, 28.92], [0.4, -7.46, 28.9], [-0.25, -9.48, 28.74], [-1.55, -6.79, 26.68], [-2.21, -8.81, 26.72], [0.39, -7.47, 26.72], [-0.25, -9.48, 24.66], [-2.21, -8.82, 24.59], [0.4, -7.46, 24.59], [-1.56, -6.8, 22.57], [-2.21, -8.8, 22.49], [0.4, -7.47, 22.5], [-0.2, -9.48, 20.37], [-1.54, -6.76, 20.57], [0.39, -0.73, 30.93], [-3.51, -6.12, 30.95], [1.05, -12.17, 30.81], [0.39, -0.75, 28.92], [-3.5, -6.12, 28.9], [-4.15, -8.14, 28.74], [1.05, -12.17, 26.68], [0.39, -0.73, 26.72], [-3.51, -6.12, 26.72], [-4.16, -8.14, 24.65], [0.38, -0.77, 24.57], [-3.5, -6.12, 24.59], [1.04, -12.17, 22.54], [0.39, -0.74, 22.45], [-3.51, -6.13, 22.49], [-4.16, -8.19, 20.45], [1.06, -12.08, 20.58], [-0.91, -4.77, 30.93], [1.69, -3.43, 30.95], [-0.25, -2.75, 30.81], [-0.91, -4.78, 28.92], [1.7, -3.43, 28.9], [1.05, -5.45, 28.74], [-0.25, -2.75, 26.68], [-0.91, -4.77, 26.72], [1.69, -3.43, 26.72], [1.05, -5.44, 24.66], [-0.9, -4.76, 24.58], [1.66, -3.42, 24.58], [-0.26, -2.76, 22.55], [-0.92, -4.77, 22.5], [1.7, -3.43, 22.47], [1.01, -5.48, 20.58], [-0.22, -2.92, 20.39], [1.69, -10.16, 30.93], [4.29, -8.81, 30.95], [2.35, -8.13, 30.81], [1.69, -10.17, 28.92], [4.3, -8.81, 28.9], [-2.85, -4.1, 28.74], [2.35, -8.13, 26.68], [1.69, -10.15, 26.72], [4.29, -8.81, 26.72], [-2.86, -4.1, 24.66], [1.69, -10.17, 24.59], [4.32, -8.82, 24.57], [2.36, -8.13, 22.55], [1.7, -10.15, 22.5], [4.3, -8.81, 22.46], [-2.92, -4.13, 20.49], [2.35, -8.12, 20.58], [2.99, -6.12, 30.93], [-0.91, -11.5, 30.95], [3.65, -4.09, 30.81], [2.99, -6.13, 28.92], [-0.9, -11.5, 28.9], [4.95, -6.79, 28.74], [3.65, -4.1, 26.68], [2.99, -6.12, 26.72], [-0.91, -11.5, 26.72], [4.95, -6.8, 24.65], [3.0, -6.13, 24.59], [-0.9, -11.5, 24.59], [3.66, -4.08, 22.55], [2.99, -6.11, 22.49], [-0.9, -11.51, 22.5], [4.9, -6.6, 20.39], [3.75, -4.09, 20.59]], "relaxed_positions_A": [[0.0, -5.44, 7.45], [-2.16, -3.55, 7.76], [0.01, -1.92, 7.83], [-2.17, -6.16, 9.18], [-2.16, -3.67, 10.56], [0.0, -1.83, 10.74], [4.34, -6.69, 10.95], [0.0, -4.19, 12.32], [0.02, -1.66, 13.72], [0.02, -6.53, 13.81], [-2.15, -4.62, 14.16], [4.3, -8.86, 15.46], [0.02, -6.15, 16.54], [-2.1, -4.39, 17.13], [-0.09, -2.99, 18.25], [-1.9, -7.0, 18.27], [4.34, -5.44, 7.45], [2.18, -3.55, 7.76], [-2.16, -8.65, 7.83], [2.17, -6.16, 9.18], [2.17, -3.67, 10.56], [-2.17, -8.56, 10.74], [-4.33, -6.69, 10.95], [-2.17, -10.92, 12.32], [-2.16, -8.36, 13.61], [4.3, -6.53, 13.89], [2.15, -4.62, 14.18], [-4.29, -8.89, 15.45], [4.22, -6.11, 16.64], [2.1, -4.32, 17.29], [-2.14, -9.43, 17.19], [2.11, -7.09, 17.95], [-4.33, -5.44, 7.45], [0.01, -10.28, 7.76], [2.18, -8.65, 7.83], [0.0, -12.89, 9.18], [0.0, -10.4, 10.56], [2.17, -8.56, 10.74], [0.0, -6.69, 10.95], [2.17, -10.92, 12.32], [2.17, -8.39, 13.61], [-4.29, -6.51, 13.94], [0.01, -11.46, 14.08], [-0.01, -8.92, 15.34], [-4.11, -6.27, 16.76], [-0.03, -11.25, 17.02], [2.12, -9.59, 17.17], [0.02, -0.5, 17.57], [-2.21, -8.82, 30.96], [0.39, -7.47, 30.97], [-1.56, -6.79, 30.83], [-2.21, -8.83, 28.94], [0.39, -7.47, 28.93], [-0.26, -9.49, 28.77], [-1.56, -6.8, 26.71], [-2.21, -8.81, 26.74], [0.39, -7.47, 26.74], [-0.26, -9.49, 24.68], [-2.21, -8.81, 24.62], [0.39, -7.47, 24.63], [-1.57, -6.81, 22.59], [-2.21, -8.81, 22.52], [0.39, -7.48, 22.53], [-0.21, -9.51, 20.41], [-1.55, -6.73, 20.58], [0.39, -0.74, 30.96], [-3.51, -6.13, 30.97], [1.04, -12.17, 30.83], [0.39, -0.75, 28.94], [-3.51, -6.13, 28.93], [-4.16, -8.14, 28.77], [1.04, -12.18, 26.71], [0.39, -0.74, 26.74], [-3.51, -6.13, 26.74], [-4.16, -8.15, 24.67], [0.38, -0.76, 24.6], [-3.51, -6.12, 24.63], [1.03, -12.18, 22.57], [0.38, -0.75, 22.5], [-3.52, -6.13, 22.53], [-4.16, -8.17, 20.47], [1.06, -12.14, 20.6], [-0.91, -4.78, 30.96], [1.69, -3.44, 30.97], [-0.26, -2.75, 30.83], [-0.91, -4.79, 28.94], [1.69, -3.43, 28.93], [1.04, -5.45, 28.77], [-0.26, -2.76, 26.71], [-0.91, -4.78, 26.74], [1.69, -3.44, 26.74], [1.04, -5.45, 24.67], [-0.91, -4.77, 24.6], [1.67, -3.43, 24.62], [-0.26, -2.77, 22.58], [-0.92, -4.78, 22.53], [1.7, -3.43, 22.52], [1.03, -5.49, 20.57], [-0.23, -2.88, 20.44], [1.69, -10.16, 30.96], [4.29, -8.82, 30.97], [2.34, -8.14, 30.83], [1.69, -10.18, 28.94], [4.29, -8.82, 28.93], [-2.86, -4.11, 28.77], [2.34, -8.14, 26.71], [1.69, -10.16, 26.74], [4.29, -8.82, 26.74], [-2.86, -4.11, 24.67], [1.69, -10.17, 24.62], [4.3, -8.82, 24.61], [2.34, -8.14, 22.58], [1.69, -10.16, 22.53], [4.29, -8.82, 22.51], [-2.93, -4.16, 20.51], [2.34, -8.13, 20.6], [2.99, -6.13, 30.96], [-0.91, -11.51, 30.97], [3.64, -4.1, 30.83], [2.99, -6.14, 28.94], [-0.91, -11.51, 28.93], [4.94, -6.8, 28.77], [3.64, -4.1, 26.71], [2.99, -6.12, 26.74], [-0.91, -11.51, 26.74], [4.94, -6.8, 24.67], [2.99, -6.13, 24.62], [-0.91, -11.51, 24.64], [3.66, -4.09, 22.57], [2.99, -6.12, 22.53], [-0.91, -11.51, 22.54], [4.89, -6.66, 20.44], [3.72, -4.13, 20.61]], "largest_force_eV_per_A": 0.039}, "notes_on_the_results": {"warnings": ["Alone, the slab of AuSn has rearranged, moving an atom of Sn by 2.9 Å. Its bare levels are that slab's, and the work is measured against it.", "The method joins the film to the table's slab again only where under 0.5 J/m² of work is left, so this joined cell is the search's own, and may not be the lowest. A lower one would have a higher work, and could have another line-up and dipole.", "The comparison with measurements had each search's own bare slabs and joined cell, so it doesn't test a work that is found this way."]}, "run_times": ["structure search with the learned potential PET-MAD and D3 (133 atoms): 234 s on 16 vCPUs (AMD EPYC).", "r²SCAN+rVV10 relaxation of a slab in our DFT code, 7 runs (48 to 133 atoms): 66 to 585 s each on 16 vCPUs (AMD EPYC, Intel Xeon).", "r²SCAN+rVV10 single point of a slab in our DFT code, 7 runs (48 to 133 atoms): 39 to 431 s each on 16 vCPUs (AMD EPYC, Intel Xeon).", "r²SCAN+rVV10 single point of the table's slab in our DFT code (48 atoms): 64 s on 16 vCPUs (AMD EPYC)."]}